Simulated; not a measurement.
{"formula": "Sn3SbSe6", "space_group": "P2_1/m", "property": "Mössbauer parameters", "of": {"nucleus": "121Sb"}, "method": {"name": "r²SCAN+rVV10", "program": "dft", "known_error": "In our tests its isomer shifts missed 16 measured ones by 0.5 mm/s on average, and its quadrupole couplings missed 83 measured ones of various elements, three of them Sb's, by 10% in the median."}, "notes": ["The parameters are for atoms at rest. Velocities are for the γ ray of 37.13 keV. The coupling is eQVzz, for the ground level's tabulated quadrupole moment Q of −543 mb (Stone, IAEA, INDC(NDS)-0833, 2021).", "The isomer shift is against InSb, from the density at the nucleus by a straight line that is fitted to the measured shifts of 16 sites. In our tests that line put InSb itself at +0.47 mm/s, and not at zero. How well it ranks similar crystals hasn't been tested.", "Spin–orbit coupling is left out, which can move the gradients at and beside Sn and Sb. In our tests it moved some heavy elements' by next to nothing, and Bi's in Bi₂Se₃ by over half."], "structure": {"cell": {"a": 10.097, "b": 3.952, "c": 13.768, "beta": 99.49}, "sites": [["Sn", "2e", 0.0653, 0.25, 0.2877], ["Sn", "2e", 0.4236, 0.25, 0.819], ["Sn", "2e", 0.6451, 0.25, 0.572], ["Sb", "2e", 0.8356, 0.25, 0.0484], ["Se", "2e", 0.3357, 0.25, 0.2882], ["Se", "2e", 0.3504, 0.25, 0.0095], ["Se", "2e", 0.3765, 0.25, 0.5687], ["Se", "2e", 0.765, 0.25, 0.239], ["Se", "2e", 0.9131, 0.25, 0.5726], ["Se", "2e", 0.9542, 0.25, 0.8699]], "relaxed_in": "r²SCAN+rVV10", "starting_structure": "a calculated one from the Alexandria database"}, "values": {"sites": {"Sb": {"isomer_shift_mm_per_s": -7.05, "quadrupole_coupling_mm_per_s": -1.18, "Vzz_1e21_V_per_m2": 2.7, "asymmetry": 0.8, "Vzz_axis": "along c"}}}, "ground_state": {"method": "r²SCAN+rVV10", "program": "dft", "energy_above_hull_meV_per_atom": 41, "magnetic_order": "none"}, "notes_on_the_results": {"notes": ["By Löwdin's projections, Sb's valence shell holds 1.91 s and 2.44 p electrons, of which the p orbital along the axis of Vzz holds 0.80 electrons, and the two across it 0.82 each on average. These counts move charge from anions to cations, so they compare only between sites with like neighbours, and to about 0.03 electron. In our tests an imbalance of under 0.2 electron followed the gradient poorly. In a few test crystals an s electron was worth about −19 mm/s of shift, and a p electron +1."]}, "run_times": {"this_property": ["r²SCAN+rVV10 single point with electric field gradients, 2 runs (20 atoms): 39 s (160 k-points) and 72 s (378 k-points) on 16 vCPUs (AMD EPYC).", "r²SCAN+rVV10 single point (20 atoms, 160 k-points): 59 s on 16 vCPUs (AMD EPYC).", "Together these used 45 vCPU-minutes."]}}